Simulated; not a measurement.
{"material": "amorphous Si₀.₈Sc₀.₂O₁.₉ on 4H-SiC", "family": "amorphous insulators on GaN and silicon carbide", "design": {"channel": "4H-SiC", "host": "Si", "guest": "Sc", "share": 0.2, "nitrogen": 0}, "what": "one cell of amorphous Si₀.₈Sc₀.₂O₁.₉", "formula": "Sc8O76Si32", "method": "Quenched from the melt with the learned potential PET-MAD, which also gave the vibrations, and relaxed with its cell in r²SCAN (our DFT code). The gap with vibrations is from one snapshot, so its difference from the gap at rest is noisy. A gap is at Γ. It passes over one filled level for every 20 anions, and up to as many empty ones that are spread over fewer than ten atoms. The optical permittivity is from r²SCAN in VASP.", "check_against_measurements": {"summary": "Barriers for holes were compared with 18 photoemission values from three groups, mostly of simple oxides on GaN. A change of insulator within one group's values was 0.63 eV off, against 1.03 eV for predicting no change, but among the metal oxides alone it was hardly better than predicting no change. Barriers for electrons failed the same check (1.6 eV off, no better than no change), and oxynitrides, the interface's own dipole and the other properties are unchecked.", "properties": {"barrier for holes": {"bar": "missed, with an error in a change of 0.63 eV, where 0.5 was allowed and predicting no change gives 1.03", "least_change_taken_as_resolved": "0.65 eV"}}, "failed": {"barrier for electrons": "an error in a change of 1.63 eV, against a bar of 0.50 and 1.60 for predicting no change"}}, "known_limit": "Against 12 measured cases on GaN and SiC, ten of this method's conduction edges were within about 0.8 eV, as often high as low. MgO's was about 3 eV too low, and that of an oxide of Al and Ti 1.5 eV too high. So a change in the barrier for electrons between insulators was no better than predicting none.", "caveats": ["By our own rule, a cell is partly crystallised if its cations' strongest Bragg peak is over half a perfect crystal's. Glassy ones have 0.15 to 0.4 of it, and some lie between.", "The hybrid's gaps of these glasses can miss those of real films by about 2 eV either way. Silica's is 9.9 eV against a measured 8.9 (Afanas'ev and Stesmans, 2000), and MgO's barriers on GaN are 2.3 eV for holes and 0.1 for electrons, against a measured 1.2 and 2.8 (Supardan and colleagues, 2019)."], "quench_ps": 13.8, "partly_crystallised": false, "density_g_cm3": 2.416, "optical_permittivity_zz": 2.423, "gap_ev": {"r2scan": 5.245, "hse06": 6.377, "dielectric_dependent_pbe0": 8.797, "dielectric_dependent_pbe0_with_vibrations": 8.949}, "cations": {"Sc": {"anions_around": 5.25, "median_bond_angstrom": 2.064}, "Si": {"anions_around": 4.0, "median_bond_angstrom": 1.621}}, "largest_force_left_ev_angstrom": 0.032, "structure_from_learned_potential": {"lattice_angstrom": [[12.035, 0.0, 0.0], [0.0, 12.035, 0.0], [0.0, 0.0, 12.035]], "sites_fractional": [["O", 0.1316, 0.3322, 0.9707], ["Sc", 0.1759, 0.6067, 0.2378], ["O", 0.3028, 0.732, 0.9859], ["O", 0.9949, 0.4016, 0.3661], ["Si", 0.1001, 0.2577, 0.8683], ["O", 0.6151, 0.9067, 0.7918], ["Si", 0.8268, 0.8237, 0.9806], ["O", 0.6735, 0.6447, 0.4567], ["Si", 0.4246, 0.5802, 0.7011], ["O", 0.2983, 0.7133, 0.2906], ["O", 0.1762, 0.8785, 0.2318], ["Si", 0.6322, 0.5481, 0.1267], ["O", 0.3593, 0.9371, 0.3392], ["Si", 0.6238, 0.9066, 0.3644], ["O", 0.7003, 0.8786, 0.995], ["O", 0.6097, 0.8531, 0.2428], ["Si", 0.1549, 0.8685, 0.7353], ["Si", 0.9069, 0.1899, 0.5658], ["O", 0.9681, 0.8722, 0.288], ["Si", 0.134, 0.1722, 0.2709], ["O", 0.099, 0.0559, 0.3326], ["O", 0.22, 0.1587, 0.1673], ["O", 0.5823, 0.8402, 0.47], ["O", 0.8604, 0.7119, 0.0522], ["O", 0.2081, 0.9347, 0.9864], ["Si", 0.0485, 0.3545, 0.6364], ["O", 0.5362, 0.189, 0.6149], ["O", 0.3091, 0.5799, 0.6267], ["Si", 0.2074, 0.5361, 0.5529], ["O", 0.8986, 0.0632, 0.514], ["O", 0.8108, 0.4909, 0.416], ["Si", 0.8452, 0.4219, 0.0408], ["O", 0.1246, 0.8332, 0.6084], ["O", 0.9561, 0.7783, 0.4809], ["O", 0.3833, 0.1078, 0.0353], ["O", 0.3761, 0.3089, 0.1084], ["O", 0.3716, 0.8582, 0.1422], ["Si", 0.9558, 0.7506, 0.3458], ["Si", 0.3016, 0.8414, 0.2611], ["O", 0.3876, 0.3645, 0.5002], ["O", 0.5218, 0.4704, 0.1222], ["Si", 0.5771, 0.5783, 0.5196], ["Si", 0.3801, 0.4687, 0.4104], ["O", 0.2522, 0.5177, 0.4251], ["Sc", 0.1611, 0.4834, 0.0205], ["Sc", 0.259, 0.2525, 0.5063], ["Si", 0.0057, 0.3735, 0.2335], ["O", 0.8363, 0.6938, 0.3198], ["O", 0.0355, 0.8815, 0.8013], ["O", 0.321, 0.1492, 0.6403], ["O", 0.9523, 0.4302, 0.5809], ["Sc", 0.8527, 0.1937, 0.8519], ["O", 0.0543, 0.6668, 0.3224], ["O", 0.046, 0.3369, 0.7684], ["Si", 0.4441, 0.0995, 0.5854], ["Sc", 0.5195, 0.3514, 0.6164], ["O", 0.776, 0.0534, 0.8693], ["O", 0.0108, 0.6882, 0.8956], ["O", 0.0426, 0.2306, 0.5748], ["O", 0.6769, 0.5567, 0.2545], ["Sc", 0.5584, 0.8198, 0.0964], ["Si", 0.7516, 0.5967, 0.3575], ["O", 0.0287, 0.2411, 0.2276], ["Si", 0.3127, 0.8612, 0.0167], ["Si", 0.3974, 0.4341, 0.1547], ["O", 0.2091, 0.197, 0.8156], ["O", 0.4579, 0.4541, 0.725], ["O", 0.1697, 0.406, 0.5928], ["O", 0.1997, 0.242, 0.3665], ["O", 0.8556, 0.2021, 0.6863], ["O", 0.7282, 0.4883, 0.0534], ["O", 0.0852, 0.6395, 0.0898], ["O", 0.8896, 0.3915, 0.1662], ["Si", 0.3484, 0.1823, 0.1402], ["Si", 0.2798, 0.6726, 0.867], ["O", 0.9573, 0.7133, 0.6845], ["O", 0.4703, 0.5622, 0.4377], ["O", 0.3903, 0.121, 0.4583], ["O", 0.2991, 0.5164, 0.1163], ["O", 0.7574, 0.9449, 0.3857], ["Si", 0.4476, 0.0412, 0.941], ["O", 0.1074, 0.4482, 0.1903], ["Si", 0.0666, 0.9552, 0.2459], ["Sc", 0.5878, 0.8646, 0.6335], ["O", 0.4019, 0.6541, 0.8093], ["Si", 0.9729, 0.6416, 0.0167], ["O", 0.0397, 0.0235, 0.1366], ["Si", 0.8075, 0.9677, 0.5051], ["O", 0.2242, 0.7688, 0.788], ["O", 0.4295, 0.9068, 0.958], ["O", 0.2133, 0.5602, 0.8827], ["O", 0.7507, 0.9201, 0.6098], ["Si", 0.2807, 0.1005, 0.7616], ["O", 0.8506, 0.2744, 0.4752], ["O", 0.5252, 0.6475, 0.6291], ["Si", 0.6713, 0.9754, 0.8889], ["O", 0.9212, 0.9118, 0.9996], ["O", 0.6205, 0.4575, 0.5557], ["O", 0.4663, 0.9744, 0.6145], ["O", 0.5967, 0.6692, 0.0812], ["Si", 0.8979, 0.401, 0.4575], ["O", 0.5792, 0.0561, 0.951], ["O", 0.104, 0.6193, 0.5548], ["Sc", 0.0523, 0.0003, 0.9809], ["O", 0.5605, 0.028, 0.3629], ["O", 0.396, 0.0797, 0.8242], ["Si", 0.4304, 0.0518, 0.3463], ["O", 0.0148, 0.1543, 0.8952], ["O", 0.392, 0.4208, 0.2891], ["O", 0.9414, 0.511, 0.9966], ["Si", 0.0372, 0.7342, 0.5786], ["O", 0.8293, 0.792, 0.8468], ["O", 0.8348, 0.3205, 0.9555], ["Si", 0.9546, 0.7691, 0.8058], ["O", 0.4191, 0.1378, 0.2455], ["O", 0.2117, 0.9888, 0.7394]]}, "structure_after_r2scan": {"lattice_angstrom": [[11.83, -0.034, -0.211], [-0.034, 11.692, 0.049], [-0.211, 0.049, 12.297]], "sites_fractional": [["O", 0.1343, 0.3346, 0.9679], ["Sc", 0.1705, 0.616, 0.2379], ["O", 0.3123, 0.7349, 0.9817], ["O", 0.9899, 0.3946, 0.3617], ["Si", 0.1044, 0.2648, 0.8623], ["O", 0.6136, 0.9177, 0.7879], ["Si", 0.8206, 0.8224, 0.9743], ["O", 0.6774, 0.6391, 0.4563], ["Si", 0.4234, 0.5872, 0.6978], ["O", 0.3061, 0.7111, 0.2912], ["O", 0.1746, 0.8702, 0.2259], ["Si", 0.6291, 0.5497, 0.1244], ["O", 0.3622, 0.9418, 0.3347], ["Si", 0.6309, 0.9038, 0.3738], ["O", 0.698, 0.8856, 0.9914], ["O", 0.6116, 0.8559, 0.2512], ["Si", 0.1487, 0.8743, 0.7388], ["Si", 0.9187, 0.1653, 0.5639], ["O", 0.9614, 0.8706, 0.2791], ["Si", 0.1384, 0.1687, 0.268], ["O", 0.1009, 0.0497, 0.3279], ["O", 0.2264, 0.1465, 0.1718], ["O", 0.5809, 0.8357, 0.4735], ["O", 0.8491, 0.7069, 0.046], ["O", 0.2133, 0.9417, 0.985], ["Si", 0.0473, 0.3509, 0.6339], ["O", 0.5413, 0.1834, 0.619], ["O", 0.3046, 0.5947, 0.6231], ["Si", 0.2013, 0.5434, 0.5509], ["O", 0.9204, 0.0314, 0.5282], ["O", 0.7952, 0.4647, 0.4092], ["Si", 0.8399, 0.4182, 0.0393], ["O", 0.1168, 0.8434, 0.6121], ["O", 0.9418, 0.8001, 0.4826], ["O", 0.3952, 0.1187, 0.0414], ["O", 0.3609, 0.3178, 0.1172], ["O", 0.3745, 0.8597, 0.1431], ["Si", 0.9518, 0.7524, 0.3457], ["Si", 0.3059, 0.8421, 0.2586], ["O", 0.3823, 0.3646, 0.4991], ["O", 0.5138, 0.4748, 0.1198], ["Si", 0.5779, 0.5821, 0.5245], ["Si", 0.3739, 0.4738, 0.4132], ["O", 0.2439, 0.5228, 0.4271], ["Sc", 0.1559, 0.4887, 0.0227], ["Sc", 0.2515, 0.2485, 0.5058], ["Si", 0.0014, 0.3717, 0.2316], ["O", 0.8384, 0.6793, 0.3253], ["O", 0.0281, 0.8849, 0.8003], ["O", 0.3236, 0.1483, 0.6391], ["O", 0.9458, 0.4188, 0.5712], ["Sc", 0.8574, 0.1986, 0.8403], ["O", 0.0599, 0.676, 0.3397], ["O", 0.0405, 0.343, 0.7644], ["Si", 0.4454, 0.0931, 0.5865], ["Sc", 0.5157, 0.3492, 0.6183], ["O", 0.785, 0.0555, 0.8681], ["O", 0.0011, 0.6839, 0.8924], ["O", 0.0557, 0.2214, 0.5777], ["O", 0.6707, 0.5538, 0.2519], ["Sc", 0.564, 0.83, 0.1039], ["Si", 0.7461, 0.5832, 0.3583], ["O", 0.0322, 0.2386, 0.2193], ["Si", 0.3192, 0.8657, 0.0174], ["Si", 0.3901, 0.4449, 0.1609], ["O", 0.2155, 0.2158, 0.8047], ["O", 0.451, 0.4557, 0.7189], ["O", 0.167, 0.4108, 0.5936], ["O", 0.2017, 0.2443, 0.3625], ["O", 0.8665, 0.1913, 0.6781], ["O", 0.7219, 0.4868, 0.0517], ["O", 0.0802, 0.6528, 0.0903], ["O", 0.8818, 0.3849, 0.1637], ["Si", 0.3533, 0.1848, 0.1466], ["Si", 0.2827, 0.6736, 0.8665], ["O", 0.9481, 0.716, 0.6829], ["O", 0.4654, 0.5691, 0.4464], ["O", 0.3915, 0.12, 0.4604], ["O", 0.2911, 0.5312, 0.1226], ["O", 0.7687, 0.9254, 0.3971], ["Si", 0.454, 0.054, 0.9455], ["O", 0.0998, 0.4554, 0.1919], ["Si", 0.0649, 0.9514, 0.2386], ["Sc", 0.5964, 0.8577, 0.6343], ["O", 0.4031, 0.6575, 0.8066], ["Si", 0.9668, 0.644, 0.0145], ["O", 0.037, 0.0231, 0.1316], ["Si", 0.8389, 0.9191, 0.511], ["O", 0.2185, 0.7701, 0.7894], ["O", 0.4394, 0.9158, 0.9676], ["O", 0.2138, 0.5596, 0.8868], ["O", 0.7684, 0.8831, 0.6114], ["Si", 0.2829, 0.1099, 0.7603], ["O", 0.8617, 0.2455, 0.4666], ["O", 0.5296, 0.6547, 0.6316], ["Si", 0.6719, 0.9844, 0.8855], ["O", 0.9263, 0.9019, 0.9935], ["O", 0.6201, 0.4581, 0.5641], ["O", 0.4627, 0.964, 0.6149], ["O", 0.5987, 0.6761, 0.0801], ["Si", 0.8937, 0.3806, 0.4501], ["O", 0.5875, 0.0737, 0.946], ["O", 0.092, 0.6254, 0.5532], ["Sc", 0.0532, 0.0021, 0.9791], ["O", 0.5705, 0.0309, 0.3736], ["O", 0.3965, 0.0886, 0.8303], ["Si", 0.4387, 0.0566, 0.3511], ["O", 0.0215, 0.1554, 0.8872], ["O", 0.3903, 0.4335, 0.2926], ["O", 0.9424, 0.5072, 0.0017], ["Si", 0.0283, 0.7419, 0.5826], ["O", 0.8179, 0.7909, 0.8432], ["O", 0.8305, 0.3193, 0.9503], ["Si", 0.9447, 0.7702, 0.8039], ["O", 0.431, 0.1467, 0.2513], ["O", 0.2065, 0.9976, 0.7458]]}, "run_times": ["r²SCAN and HSE06 on the channel's crystal in our DFT code (8 atoms): 8 s on 16 vCPUs (Intel Xeon).", "melt, quench and vibrations of the glass with PET-MAD, 6 runs (116 atoms): 1,742 to 3,213 s each on 4 vCPUs (AMD EPYC, Intel Xeon).", "r²SCAN relaxation of the glass in our DFT code, 6 runs (116 atoms): 104 to 599 s each on 16 vCPUs (AMD EPYC, Intel Xeon).", "levels of the glass in our DFT code, once with HSE06 and twice with dielectric-dependent PBE0, 6 runs (116 atoms): 260 to 508 s each on 16 vCPUs (AMD EPYC, Intel Xeon).", "melt and quench of the insulator on the channel with PET-MAD, 10 runs (296 atoms): 792 to 1,860 s each on 16 vCPUs (AMD EPYC, Intel Xeon).", "r²SCAN relaxation of the stack in our DFT code, 10 runs (392 atoms): 234 to 524 s each on 16 vCPUs (AMD EPYC, Intel Xeon)."]}